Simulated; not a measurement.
{"formula": "C5H8O5Zn", "space_group": "P2_1/c", "property": "spin–orbit splittings at the band edges", "method": {"name": "r²SCAN with spin–orbit coupling", "program": "dft", "known_error": "In our tests on 11 semiconductors with no atom heavier than tellurium, r²SCAN's split-off energies were typically 5% under the measured ones (in Carrier and Wei, arXiv:cond-mat/0403409), while its gaps are usually too narrow, and its spin splittings have had only one test against measurement (Sakano et al., arXiv:1205.3005)."}, "notes": ["The bands, and so the gap, were made self-consistent with spin–orbit coupling, with no atom moved.", "The crystal has an inversion, which with time reversal keeps every level twofold, so no band's spins are split.", "Coordinates of k are in the reciprocal axes of the conventional cell.", "The remaining notes are on the crystal's structure and ground state.", "The gap in r²SCAN+rVV10 is typically 20 to 30% too narrow, by our tests."], "structure": {"cell": {"a": 8.482, "b": 8.509, "c": 9.413, "beta": 102.14}, "sites": [["Zn", "4e", 0.1369, 0.1531, 0.3575], ["H", "4e", 0.166, 0.5667, 0.0636], ["H", "4e", 0.2131, 0.1086, 0.6204], ["H", "4e", 0.2167, 0.6589, 0.4071], ["H", "4e", 0.3511, 0.7219, 0.0328], ["H", "4e", 0.4013, 0.5123, 0.8528], ["H", "4e", 0.4209, 0.6036, 0.4674], ["H", "4e", 0.4488, 0.6976, 0.7874], ["H", "4e", 0.4708, 0.026, 0.7734], ["C", "4e", 0.1288, 0.6335, 0.6746], ["C", "4e", 0.2472, 0.1076, 0.0861], ["C", "4e", 0.2782, 0.5662, 0.627], ["C", "4e", 0.3179, 0.6578, 0.5002], ["C", "4e", 0.4225, 0.5751, 0.7576], ["O", "4e", 0.0614, 0.5594, 0.7599], ["O", "4e", 0.0796, 0.7318, 0.1249], ["O", "4e", 0.2164, 0.0319, 0.5426], ["O", "4e", 0.2234, 0.203, 0.184], ["O", "4e", 0.2512, 0.1496, 0.9598]], "relaxed_in": "r²SCAN+rVV10", "starting_structure": "a measured one from the Crystallography Open Database"}, "values": {"r²SCAN_gap_without_the_coupling_eV": 4.74, "r²SCAN_gap_with_the_coupling_eV": 4.73, "valence_top_at": "zone-boundary point k = (0.5, 0.5, −0.5)", "conduction_bottom_at": "Γ", "valence_spin_splitting_meV": 0, "valence_spin_splitting_coefficient_α_eV_Å": 0, "conduction_spin_splitting_meV": 0, "conduction_spin_splitting_coefficient_α_eV_Å": 0}, "ground_state": {"method": "r²SCAN+rVV10", "program": "dft", "energy_above_hull_meV_per_atom": 95, "magnetic_order": "none"}, "notes_on_the_results": {"notes": ["Without the coupling, neither edge is a threefold level that lies clear of the other bands, so no split-off energy is given."]}, "run_times": {"this_property": ["r²SCAN single point, 2 runs (76 atoms): 15 s (18 k-points) and 23 s (60 k-points) on 16 vCPUs (AMD EPYC).", "r²SCAN single point with band energies, 2 runs (76 atoms, 18 k-points): 36 s (bands at 46 k-points) and 43 s (bands at 47 k-points) on 16 vCPUs (AMD EPYC).", "r²SCAN+SOC single point with band energies (76 atoms, 18 k-points, with a search for the band edges): 67 min on 16 vCPUs (AMD EPYC).", "Together these used 18 vCPU-hours."]}}